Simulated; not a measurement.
{"formula": "ZrFeAs", "space_group": "Pnma", "property": "plasma frequency and Fermi velocity", "method": {"name": "r²SCAN", "program": "The DFT code and BoltzTraP2 26.3.1", "known_error": "In our tests on 28 metals, its plasma frequencies missed the measured ones by 13% in the median and were mostly too high, most of all in the magnets Fe and FeSn, at 1.7 and 2.6 times the measured."}, "notes": ["BoltzTraP2 interpolated the bands from 5968 irreducible k-points. The sums over the Fermi surface are at 300 K, without spin–orbit coupling. The plasma frequency is Drude's, unscreened. All electrons are taken to have one mean free path λ, which isn't calculated. Correlations that make electrons heavier are left out.", "These are the figures of the magnetic order that is given, and can change much with that order.", "The remaining notes are on the crystal's structure and ground state.", "r²SCAN puts the magnetic metals Cr, Fe and Co too low in energy beside many of their compounds, so one that has been made can seem unstable, most of all where that element is among its competing phases.", "r²SCAN can give a metal moments that are too large, or that the real one lacks, and can choose the wrong order."], "structure": {"cell": {"a": 6.601, "b": 3.711, "c": 7.845}, "sites": [["Zr", "4c", 0.0387, 0.25, 0.1695], ["Fe", "4c", 0.1278, 0.25, 0.5583], ["As", "4c", 0.2616, 0.25, 0.8681]], "relaxed_in": "r²SCAN", "starting_structure": "a calculated one from the Materials Project"}, "values": {"plasma_frequency_eV": 2.02, "rms_fermi_velocity_1e5_m_per_s": 2.79, "resistivity_times_mean_free_path_1e-16_ohm_m2": 35.4, "lowest_plasma_frequency_eV": 1.93, "highest_plasma_frequency_eV": 2.14, "resistivity_times_mean_free_path_along_best_axis_1e-16_ohm_m2": 31.6, "resistivity_times_mean_free_path_along_worst_axis_1e-16_ohm_m2": 38.2}, "ground_state": {"method": "r²SCAN", "program": "dft", "energy_above_hull_meV_per_atom": 117, "magnetic_order": "antiferromagnetic"}, "notes_on_the_results": {"notes": ["The plasma frequency is 2.14 eV along c, 1.98 along b and 1.93 along a, with a root mean square of 2.02. On their own k-mesh, these sums have 0.32 states per eV and atom at the Fermi level.", "The resistivity times λ is 31.6 × 10⁻¹⁶ Ω m² along c, 37.2 along a and 38.2 along b, with a harmonic mean of 35.4."]}, "run_times": {"this_property": ["r²SCAN single point with band energies, 21 runs (12 atoms, 448 k-points, spin-polarised): from 28 s (bands at 105 k-points) to 79 s (bands at 663 k-points) on 16 vCPUs (AMD EPYC), summing to 19 min.", "BoltzTraP2, band interpolation and Boltzmann transport, 4 runs (12 atoms): from 3 s (12 bands, 105 irreducible k-points) to 28 s (14 bands, 2,126 irreducible k-points) on 4 vCPUs (Intel Xeon), summing to 40 s.", "BoltzTraP2, band interpolation and Boltzmann transport (12 atoms, 14 bands, 5,968 irreducible k-points): 3.0 min on 32 vCPUs (AMD EPYC).", "Together these used 6.8 vCPU-hours."]}}